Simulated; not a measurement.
{"material": "amorphous SiO₂/largely crystalline HfO₂ with an oxide layer of 75% Ta and 25% Al", "family": "dipole layers between amorphous silica and largely crystalline hafnia", "design": {"dopant": "Al", "codopant": "Ta", "share": 75}, "added_cations_1e14_per_cm2": {"Al": 1.81, "Ta": 5.44}, "method": "Learned potentials made this structure. NEP89 quenched the two films, and PET-MAD relaxed them, and then, with every mass set to 25 u, melted the middle of the stack at 5000 K, held it at 3200 K for 4.5 ps, cooled it to 1400 K in 9 ps and then to 100 K, and relaxed it. r²SCAN at 500 eV (PAW, Γ point, dipole correction) then relaxed it for up to 12 steps, towards 0.12 eV/Å. Atoms tagged 0 stayed where the potentials put them, and those tagged 2 moved as one body. The undoped stacks' and crystalline oxides' values were calculated beforehand in the DFT code, with the same PAW files. A threshold shift is the vacuum step of a blank, which is the same stack with a layer of HfO₂, less this stack's.", "check_against_measurements": "This method missed its check: for six elements, differences between mean shifts were 0.32 V off, where 0.25 was allowed and predicting no change gives 0.44. That supports a large change's direction, and not its size. The other quantities are unchecked. Measured with Al alone, in other stacks: +40 mV for each 10¹⁴/cm² (Suarez-Segovia et al., IEEE Electron Device Letters), and +0.12 V for 0.56 nm of its oxide (Zheng et al., IEEE Transactions on Electron Devices, 2022).", "limits": "There is no silicon channel, gate metal or fixed charge, and the layer was put at the interface by hand. The potentials have no explicit long-range electrostatics. PET-MAD's energies favour large dipoles more than r²SCAN's do, so it probably exaggerates differences between layers. The slab's free faces can set its gap. The melt's height is fixed by an assumed volume for each oxide, which the added thickness mostly repeats.", "note": "This is one small glass. Its step scatters from glass to glass by 0.6 to 1.2 V, depending on the layer, so only the mean of many is a prediction. A state's shares are as the DFT code divides it among the atoms, and another division would give other shares.", "zero_of_the_shifts": "The blank only adds HfO₂ to HfO₂, which should shift nothing, yet its vacuum step lies 0.26 ± 0.05 V from that of the stack with no layer, for an unknown cause. So the zero of these shifts is unsure by about that much, and those from the blank were mostly more negative than the measured ones.", "threshold_shift_of_all_cells_V": {"mean": 0.017, "standard_error": 0.079, "cells": 126, "mean_from_the_stack_with_no_layer": 0.278}, "r2SCAN": {"vacuum_step_hafnia_less_silica_eV": -1.17, "slab_gap_eV": 3.886, "highest_filled_state_shares": {"O": 0.95, "Si": 0.0, "Hf": 0.05, "Ta": 0.0, "Al": 0.0}, "lowest_empty_state_shares": {"O": 0.33, "Si": 0.0, "Hf": 0.04, "Ta": 0.62, "Al": 0.0}, "threshold_shift_V": -0.736, "largest_force_left_eV_per_angstrom": 0.122, "dopants": {"Al": {"effective_coordination_number": 4.28, "oxygen_bond_angstrom": 1.793, "share_of_its_oxygens_on_Si": 0.11, "share_of_its_oxygens_on_Hf": 0.67}, "Ta": {"effective_coordination_number": 4.88, "oxygen_bond_angstrom": 1.923, "share_of_its_oxygens_on_Si": 0.39, "share_of_its_oxygens_on_Hf": 0.46}}, "Si_O_Si_bridges": 40, "oxygens_on_one_Si": 16, "O_O_bonds": 0}, "structure_from_the_learned_potentials": {"cell_angstrom": [10.5, 10.5, 30.0], "elements": "O O O O O Si O Si O O O O Si O Si O Si O Si O O O O Si O Si Si Si O Si O O O Si O Si Si O Si Si O O Si O O Si O Si O O O O O O O Si Si O O O O Si O O O O O O Si O O Si O Hf O O O O Hf Hf O O Hf O O Hf O O Hf O Hf O O O O O Hf O Hf O O O O O O O Hf O O O Hf Hf Hf O O Hf O Hf Hf O O O Hf Hf Hf O O O O O O Hf Hf Hf O O Hf O O O O O O Hf O O O Ta Ta Ta O O O O O Al Ta O O O Ta O O O O Al O O Ta O", "tags": "00010111010101100110000000010110111000000010110111001100010111111011110112222121121122112121222212112222122121122112121222111122211211121111121211111111111111111111111111", "positions_angstrom": [[1.98, 3.914, 8.191], [7.871, 2.614, 8.309], [5.545, 5.747, 6.813], [4.804, 7.88, 10.448], [4.013, 0.08, 6.233], [0.087, 0.297, 12.258], [3.462, 5.454, 10.188], [8.544, 5.678, 13.661], [9.98, 6.447, 5.431], [9.816, 8.596, 18.597], [4.756, 4.007, 8.581], [4.152, 4.617, 13.772], [0.583, 4.335, 8.921], [7.013, 9.407, 10.275], [3.47, 8.187, 11.343], [0.914, 9.46, 9.17], [7.845, 2.907, 6.694], [4.916, 10.258, 13.709], [1.997, 10.469, 9.833], [8.814, 4.104, 6.173], [8.344, 1.584, 5.858], [6.611, 7.559, 8.49], [1.002, 4.284, 5.777], [5.262, 9.753, 6.849], [1.362, 9.98, 6.657], [8.335, 0.04, 6.381], [10.143, 5.045, 6.272], [6.756, 0.483, 16.708], [5.351, 8.254, 6.226], [4.709, 8.714, 14.133], [10.24, 1.573, 13.243], [2.798, 0.661, 8.484], [7.552, 5.548, 12.421], [7.866, 10.496, 11.109], [0.731, 9.596, 13.175], [9.176, 7.733, 6.07], [5.084, 4.227, 7.011], [10.095, 8.07, 7.366], [2.203, 3.553, 6.603], [0.196, 9.522, 7.722], [6.27, 3.27, 6.443], [4.989, 9.603, 8.436], [3.58, 3.579, 12.636], [9.394, 0.018, 7.636], [8.551, 1.088, 10.152], [4.616, 4.352, 10.105], [2.123, 1.965, 6.298], [2.125, 5.564, 11.09], [6.87, 0.633, 12.207], [2.173, 7.167, 11.35], [6.756, 10.362, 6.72], [8.835, 9.25, 5.452], [3.888, 8.103, 12.884], [3.921, 2.195, 13.453], [10.26, 2.956, 9.093], [2.582, 0.539, 6.885], [6.294, 7.138, 6.943], [3.023, 9.638, 10.76], [7.734, 7.048, 6.262], [0.994, 2.925, 18.562], [8.312, 3.57, 10.812], [7.096, 4.193, 11.696], [6.048, 4.807, 10.634], [7.721, 5.768, 15.068], [1.067, 0.746, 10.998], [10.331, 5.324, 7.874], [4.168, 3.19, 11.158], [0.796, 5.168, 10.272], [8.767, 2.578, 9.626], [2.203, 4.412, 12.269], [3.7, 4.014, 6.195], [5.844, 8.627, 9.455], [6.173, 6.241, 17.185], [1.966, 7.437, 23.041], [5.464, 0.754, 24.569], [0.216, 1.067, 22.742], [5.463, 3.561, 24.507], [1.807, 2.34, 20.968], [8.967, 2.187, 23.036], [7.096, 7.697, 15.995], [8.99, 2.776, 20.791], [1.964, 0.754, 24.564], [3.94, 3.88, 20.436], [3.823, 5.229, 18.903], [5.468, 8.814, 24.515], [5.467, 7.438, 23.045], [5.432, 7.721, 20.927], [6.101, 7.908, 14.337], [3.717, 10.102, 24.14], [8.24, 5.321, 20.342], [0.218, 10.104, 24.138], [6.5, 3.128, 12.786], [3.716, 1.068, 22.749], [8.967, 6.002, 24.566], [5.462, 6.0, 24.568], [7.22, 8.846, 22.564], [2.088, 1.17, 19.376], [0.216, 6.32, 22.747], [10.038, 10.085, 17.081], [5.566, 10.257, 20.403], [1.965, 6.0, 24.562], [3.716, 6.321, 22.746], [1.962, 3.561, 24.501], [7.216, 6.322, 22.753], [7.223, 3.693, 18.487], [3.71, 3.59, 22.551], [0.214, 4.85, 24.131], [3.634, 10.48, 18.925], [0.216, 8.841, 22.56], [3.768, 2.408, 19.148], [0.384, 3.768, 20.388], [3.712, 4.851, 24.133], [5.465, 2.186, 23.04], [0.206, 5.561, 19.477], [3.326, 5.779, 16.241], [7.217, 10.104, 24.145], [5.687, 2.429, 20.768], [1.965, 2.186, 23.033], [7.213, 9.122, 20.533], [1.969, 8.812, 24.51], [8.965, 3.562, 24.505], [0.211, 3.592, 22.548], [2.174, 6.357, 19.366], [2.344, 7.564, 16.138], [10.434, 9.432, 20.426], [0.421, 0.278, 18.735], [7.214, 3.595, 22.554], [7.216, 1.072, 22.755], [8.968, 8.813, 24.518], [9.074, 7.81, 20.941], [2.927, 2.835, 16.366], [7.214, 4.852, 24.138], [5.458, 6.554, 19.143], [3.698, 9.08, 20.421], [1.888, 10.182, 20.753], [8.971, 0.755, 24.566], [9.11, 6.747, 19.114], [0.217, 1.482, 16.123], [2.036, 7.668, 20.856], [8.416, 3.194, 15.837], [6.373, 9.414, 16.6], [3.725, 8.844, 22.559], [8.987, 8.564, 15.652], [8.967, 7.44, 23.046], [0.678, 3.897, 15.549], [6.019, 1.22, 17.898], [9.443, 4.319, 13.634], [9.918, 2.83, 14.733], [5.75, 1.423, 13.518], [3.951, 4.201, 15.625], [8.747, 10.386, 20.593], [1.394, 7.182, 17.782], [5.693, 4.982, 20.506], [0.928, 9.16, 15.892], [7.205, 7.758, 19.012], [1.23, 2.797, 16.824], [10.48, 8.302, 14.349], [6.467, 1.267, 15.232], [8.7, 5.777, 17.424], [3.847, 8.623, 15.481], [7.326, 3.728, 20.409], [1.242, 6.986, 14.581], [2.139, 4.796, 20.762], [5.68, 3.876, 16.138], [8.345, 0.511, 16.961], [5.07, 1.141, 19.322], [9.205, 9.98, 11.873], [9.346, 7.066, 13.44], [7.416, 4.542, 16.772], [3.842, 7.738, 18.899]]}, "structure_after_r2SCAN": {"cell_angstrom": [10.5, 10.5, 30.0], "elements": "O O O O O Si O Si O O O O Si O Si O Si O Si O O O O Si O Si Si Si O Si O O O Si O Si Si O Si Si O O Si O O Si O Si O O O O O O O Si Si O O O O Si O O O O O O Si O O Si O Hf O O O O Hf Hf O O Hf O O Hf O O Hf O Hf O O O O O Hf O Hf O O O O O O O Hf O O O Hf Hf Hf O O Hf O Hf Hf O O O Hf Hf Hf O O O O O O Hf Hf Hf O O Hf O O O O O O Hf O O O Ta Ta Ta O O O O O Al Ta O O O Ta O O O O Al O O Ta O", "tags": "00010111010101100110000000010110111000000010110111001100010111111011110112222121121122112121222212112222122121122112121222111122211211121111121211111111111111111111111111", "positions_angstrom": [[1.98, 3.914, 8.191], [7.871, 2.614, 8.309], [5.545, 5.747, 6.813], [4.882, 7.947, 10.489], [4.013, 0.08, 6.233], [0.256, 0.467, 12.182], [3.554, 5.51, 10.176], [9.05, 5.89, 13.343], [9.98, 6.447, 5.431], [10.732, 9.196, 18.327], [4.756, 4.007, 8.581], [4.55, 5.12, 13.516], [0.583, 4.335, 8.921], [7.084, 9.449, 10.299], [3.555, 8.296, 11.37], [0.914, 9.46, 9.17], [7.845, 2.907, 6.694], [5.054, 10.659, 13.652], [2.007, 10.492, 9.795], [8.814, 4.104, 6.173], [8.344, 1.584, 5.858], [6.611, 7.559, 8.49], [1.002, 4.284, 5.777], [5.262, 9.753, 6.849], [1.362, 9.98, 6.657], [8.335, 0.04, 6.381], [10.143, 5.045, 6.272], [7.616, 0.805, 16.442], [5.351, 8.254, 6.226], [5.054, 9.073, 13.971], [10.566, 1.745, 13.184], [2.798, 0.661, 8.484], [7.938, 5.733, 12.199], [7.984, 10.549, 11.098], [1.078, 9.773, 12.923], [9.176, 7.733, 6.07], [5.084, 4.227, 7.011], [10.095, 8.07, 7.366], [2.203, 3.553, 6.603], [0.196, 9.522, 7.722], [6.27, 3.27, 6.443], [4.989, 9.603, 8.436], [3.871, 3.908, 12.665], [9.394, 0.018, 7.636], [8.675, 1.048, 10.06], [4.743, 4.444, 10.09], [2.123, 1.965, 6.298], [2.227, 5.621, 11.093], [7.013, 0.876, 12.087], [2.313, 7.215, 11.423], [6.756, 10.362, 6.72], [8.835, 9.25, 5.452], [4.028, 8.41, 12.901], [4.297, 2.712, 13.725], [10.26, 2.956, 9.093], [2.582, 0.539, 6.885], [6.294, 7.138, 6.943], [3.041, 9.687, 10.725], [7.734, 7.048, 6.262], [1.876, 3.457, 18.359], [8.37, 3.578, 10.748], [7.279, 4.41, 11.59], [6.178, 4.985, 10.552], [8.328, 6.12, 14.792], [1.12, 0.905, 10.848], [10.331, 5.324, 7.874], [4.389, 3.315, 11.225], [0.908, 5.171, 10.27], [8.792, 2.558, 9.595], [2.387, 4.516, 12.308], [3.7, 4.014, 6.195], [5.903, 8.669, 9.462], [7.027, 6.701, 17.01], [3.062, 8.074, 22.816], [6.559, 1.391, 24.343], [1.311, 1.705, 22.517], [6.558, 4.198, 24.281], [2.976, 2.98, 20.697], [10.062, 2.824, 22.811], [7.579, 8.09, 15.587], [10.014, 3.502, 20.557], [3.059, 1.392, 24.338], [4.913, 4.419, 20.209], [4.861, 5.799, 18.729], [6.563, 9.451, 24.289], [6.562, 8.075, 22.82], [6.549, 8.333, 20.728], [6.519, 8.384, 13.95], [4.812, 10.74, 23.915], [9.011, 6.021, 19.915], [1.313, 10.742, 23.913], [6.729, 3.439, 12.771], [4.811, 1.706, 22.523], [10.062, 6.639, 24.341], [6.556, 6.638, 24.343], [8.315, 9.483, 22.338], [3.175, 1.753, 19.084], [1.311, 6.958, 22.521], [11.0, 10.577, 16.816], [6.67, 10.843, 20.211], [3.06, 6.638, 24.336], [4.811, 6.958, 22.521], [3.058, 4.198, 24.276], [8.31, 6.959, 22.528], [7.966, 4.215, 18.313], [4.804, 4.228, 22.326], [1.308, 5.487, 23.905], [4.743, 11.054, 18.703], [1.311, 9.478, 22.335], [4.879, 2.969, 18.874], [1.43, 4.344, 20.174], [4.807, 5.488, 23.907], [6.56, 2.824, 22.814], [1.152, 6.145, 19.396], [3.958, 6.032, 16.05], [8.312, 10.741, 23.919], [6.734, 3.0, 20.561], [3.06, 2.823, 22.807], [8.331, 9.699, 20.28], [3.064, 9.449, 24.284], [10.06, 4.2, 24.28], [1.306, 4.229, 22.322], [3.21, 6.943, 19.202], [2.884, 7.757, 15.846], [11.549, 9.97, 20.161], [1.593, 0.724, 18.383], [8.309, 4.232, 22.328], [8.311, 1.709, 22.529], [10.063, 9.45, 24.293], [10.154, 8.373, 20.669], [3.694, 3.186, 16.318], [8.309, 5.489, 23.912], [6.524, 7.089, 19.048], [4.789, 9.696, 20.203], [2.971, 10.83, 20.51], [10.066, 1.392, 24.34], [10.116, 7.303, 18.748], [1.038, 1.915, 15.941], [3.036, 8.322, 20.628], [9.133, 3.566, 15.728], [7.059, 9.791, 16.377], [4.82, 9.482, 22.333], [9.465, 8.67, 15.242], [10.062, 8.078, 22.821], [1.383, 4.257, 15.256], [7.19, 1.62, 17.726], [9.942, 4.53, 13.373], [10.545, 3.164, 14.565], [6.076, 1.73, 13.482], [4.643, 4.491, 15.376], [9.893, 10.967, 20.355], [2.224, 7.64, 17.644], [6.63, 5.548, 20.461], [1.479, 9.365, 15.572], [8.217, 8.345, 18.751], [1.984, 3.266, 16.605], [10.923, 8.404, 14.059], [7.051, 1.559, 15.036], [9.607, 6.115, 17.186], [4.442, 8.849, 15.438], [8.282, 4.364, 20.224], [1.662, 7.088, 14.426], [3.166, 5.429, 20.567], [6.4, 4.366, 15.873], [9.218, 0.735, 16.363], [6.175, 1.714, 19.113], [9.321, 10.152, 11.954], [9.914, 7.201, 12.972], [8.177, 5.021, 16.599], [4.889, 8.269, 18.786]]}, "run_times": ["melt and quench of 2 cells with the learned potential PET-MAD, 64 runs (170 atoms): 2,696 to 5,265 s each on 4 vCPUs (AMD EPYC, Intel Xeon).", "r²SCAN relaxation, 128 runs (170 atoms): 122 to 1,030 s each on 16 vCPUs (AMD EPYC, Intel Xeon).", "HSE06 single point, 4 runs (170 atoms): 577 to 1,175 s each on 16 vCPUs (Intel Xeon)."]}